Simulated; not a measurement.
{"formula": "C16H13NO5", "space_group": "P-1", "property": "electric field gradients and quadrupole couplings", "method": {"name": "r²SCAN+rVV10", "program": "dft", "known_error": "In our tests on 74 crystals, 83 quadrupole couplings of various elements lay typically 10% from the measured ones, and within 25% four times in five, though small ones can be far off."}, "notes": ["The gradients are for atoms at rest. Vzz is the tensor's principal value of largest size. A coupling is the size of eQVzz/h, for the isotope's tabulated quadrupole moment Q (Stone, IAEA, INDC(NDS)-0833, 2021). A site's number counts its element's sites in the structure's order.", "Our tests had no ²H, and no ¹⁴N in a molecule. Where water or a CH₃, NH₃ or NH₄ group turns, a measured coupling is an average, and can be far smaller."], "caution": "Some of these results are doubtful; see the notes after them.", "values": {"sites": {"C1": {"Vzz_1e21_V_per_m2": -3.1, "asymmetry": 0.85}, "C2": {"Vzz_1e21_V_per_m2": 2.24, "asymmetry": 0.44}, "C3": {"Vzz_1e21_V_per_m2": 2.26, "asymmetry": 0.47}, "C4": {"Vzz_1e21_V_per_m2": 2.7, "asymmetry": 0.17}, "C5": {"Vzz_1e21_V_per_m2": 2.81, "asymmetry": 0.31}, "C6": {"Vzz_1e21_V_per_m2": -2.71, "asymmetry": 0.92}, "C7": {"Vzz_1e21_V_per_m2": 3.31, "asymmetry": 0.91}, "C8": {"Vzz_1e21_V_per_m2": 3.67, "asymmetry": 0.03}, "C9": {"Vzz_1e21_V_per_m2": 3.48, "asymmetry": 0.31}, "C10": {"Vzz_1e21_V_per_m2": 3.16, "asymmetry": 0.05}, "C11": {"Vzz_1e21_V_per_m2": 3.45, "asymmetry": 0.25}, "C12": {"Vzz_1e21_V_per_m2": 0.65, "asymmetry": 0.87}, "C13": {"Vzz_1e21_V_per_m2": 1.42, "asymmetry": 0.55}, "C14": {"Vzz_1e21_V_per_m2": 5.32, "asymmetry": 0.17}, "C15": {"Vzz_1e21_V_per_m2": 0.77, "asymmetry": 0.65}, "C16": {"Vzz_1e21_V_per_m2": 4.63, "asymmetry": 0.15}, "H1": {"Vzz_1e21_V_per_m2": 2.88, "asymmetry": 0.06, "isotope": "2H", "quadrupole_coupling_size_MHz": 0.199, "highest_NQR_line_MHz": 0.152}, "H2": {"Vzz_1e21_V_per_m2": 2.89, "asymmetry": 0.04, "isotope": "2H", "quadrupole_coupling_size_MHz": 0.2, "highest_NQR_line_MHz": 0.152}, "H3": {"Vzz_1e21_V_per_m2": 2.86, "asymmetry": 0.05, "isotope": "2H", "quadrupole_coupling_size_MHz": 0.198, "highest_NQR_line_MHz": 0.151}, "H4": {"Vzz_1e21_V_per_m2": 2.73, "asymmetry": 0.04, "isotope": "2H", "quadrupole_coupling_size_MHz": 0.189, "highest_NQR_line_MHz": 0.143}, "H5": {"Vzz_1e21_V_per_m2": 2.85, "asymmetry": 0.03, "isotope": "2H", "quadrupole_coupling_size_MHz": 0.197, "highest_NQR_line_MHz": 0.149}, "H6": {"Vzz_1e21_V_per_m2": 2.87, "asymmetry": 0.05, "isotope": "2H", "quadrupole_coupling_size_MHz": 0.198, "highest_NQR_line_MHz": 0.151}, "H7": {"Vzz_1e21_V_per_m2": 2.82, "asymmetry": 0.03, "isotope": "2H", "quadrupole_coupling_size_MHz": 0.195, "highest_NQR_line_MHz": 0.148}, "H8": {"Vzz_1e21_V_per_m2": 2.75, "asymmetry": 0.08, "isotope": "2H", "quadrupole_coupling_size_MHz": 0.19, "highest_NQR_line_MHz": 0.146}, "H9": {"Vzz_1e21_V_per_m2": 2.77, "asymmetry": 0.04, "isotope": "2H", "quadrupole_coupling_size_MHz": 0.191, "highest_NQR_line_MHz": 0.145}, "H10": {"Vzz_1e21_V_per_m2": 2.9, "asymmetry": 0.05, "isotope": "2H", "quadrupole_coupling_size_MHz": 0.2, "highest_NQR_line_MHz": 0.153}, "H11": {"Vzz_1e21_V_per_m2": 2.78, "asymmetry": 0.02, "isotope": "2H", "quadrupole_coupling_size_MHz": 0.192, "highest_NQR_line_MHz": 0.145}, "H12": {"Vzz_1e21_V_per_m2": 2.7, "asymmetry": 0.04, "isotope": "2H", "quadrupole_coupling_size_MHz": 0.187, "highest_NQR_line_MHz": 0.142}, "H13": {"Vzz_1e21_V_per_m2": 2.77, "asymmetry": 0.03, "isotope": "2H", "quadrupole_coupling_size_MHz": 0.191, "highest_NQR_line_MHz": 0.145}, "O1": {"Vzz_1e21_V_per_m2": -22.1, "asymmetry": 0.68, "isotope": "17O", "quadrupole_coupling_size_MHz": 13.7, "highest_NQR_line_MHz": 3.82}, "O2": {"Vzz_1e21_V_per_m2": 13.8, "asymmetry": 0.17, "isotope": "17O", "quadrupole_coupling_size_MHz": 8.54, "highest_NQR_line_MHz": 2.55}, "O3": {"Vzz_1e21_V_per_m2": -22.0, "asymmetry": 0.67, "isotope": "17O", "quadrupole_coupling_size_MHz": 13.6, "highest_NQR_line_MHz": 3.8}, "O4": {"Vzz_1e21_V_per_m2": -17.7, "asymmetry": 0.16, "isotope": "17O", "quadrupole_coupling_size_MHz": 11.0, "highest_NQR_line_MHz": 3.27}, "O5": {"Vzz_1e21_V_per_m2": -18.1, "asymmetry": 0.31, "isotope": "17O", "quadrupole_coupling_size_MHz": 11.2, "highest_NQR_line_MHz": 3.3}, "N": {"Vzz_1e21_V_per_m2": -2.25, "asymmetry": 0.11, "Vzz_axis": "at 62° to its shortest bond (to O)", "isotope": "14N", "quadrupole_coupling_size_MHz": 1.11, "highest_NQR_line_MHz": 0.867}}}, "structure": {"cell": {"a": 8.027, "b": 8.6, "c": 10.47, "alpha": 67.03, "beta": 80.45, "gamma": 75.6}, "sites": [["C", "2i", 0.0074, 0.2939, 0.3325], ["C", "2i", 0.0176, 0.6875, 0.5406], ["C", "2i", 0.0867, 0.6241, 0.792], ["C", "2i", 0.0946, 0.1732, 0.5469], ["C", "2i", 0.1297, 0.7337, 0.8461], ["C", "2i", 0.1492, 0.4461, 0.858], ["C", "2i", 0.1862, 0.0779, 0.4687], ["C", "2i", 0.2336, 0.6707, 0.9559], ["C", "2i", 0.2539, 0.3821, 0.968], ["C", "2i", 0.2966, 0.4942, 0.0168], ["C", "2i", 0.3214, 0.9315, 0.5043], ["C", "2i", 0.371, 0.8616, 0.1832], ["C", "2i", 0.4282, 0.8579, 0.419], ["C", "2i", 0.433, 0.9441, 0.263], ["C", "2i", 0.431, 0.3802, 0.3685], ["C", "2i", 0.4469, 0.3033, 0.5232], ["H", "2i", 0.0826, 0.8712, 0.7981], ["H", "2i", 0.1116, 0.1465, 0.6541], ["H", "2i", 0.1101, 0.5861, 0.5164], ["H", "2i", 0.2392, 0.8432, 0.2219], ["H", "2i", 0.2978, 0.2445, 0.0173], ["H", "2i", 0.266, 0.7604, 0.9923], ["H", "2i", 0.3169, 0.4831, 0.3465], ["H", "2i", 0.3387, 0.8748, 0.615], ["H", "2i", 0.3772, 0.9381, 0.0722], ["H", "2i", 0.3768, 0.4425, 0.1033], ["H", "2i", 0.4518, 0.7331, 0.203], ["H", "2i", 0.4219, 0.2837, 0.3278], ["H", "2i", 0.455, 0.5665, 0.6843], ["O", "2i", 0.0316, 0.6368, 0.2432], ["O", "2i", 0.1308, 0.1512, 0.3373], ["O", "2i", 0.1722, 0.167, 0.8712], ["O", "2i", 0.3555, 0.3735, 0.6002], ["O", "2i", 0.488, 0.077, 0.2073], ["N", "2i", 0.0943, 0.3172, 0.8247]], "relaxed_in": "r²SCAN+rVV10", "starting_structure": "a measured one from the Crystallography Open Database"}, "ground_state": {"method": "r²SCAN+rVV10", "program": "dft", "energy_above_hull_meV_per_atom": 344, "magnetic_order": "none"}, "notes_on_the_results": {"notes": ["By Löwdin's projections, N's p orbital along the axis of Vzz holds 1.13 electrons, and the two across it 1.06 each on average. These counts move charge from anions to cations, so they compare only between sites with like neighbours, and to about 0.03 electron. In our tests an imbalance of under 0.2 electron followed the gradient poorly.", "Where the asymmetry is near 1, Vzz's sign and axis say little.", "The remaining notes are on the crystal's structure and ground state.", "Its volume ends 6% smaller than in the measured structure from which it began. The calculation leaves out thermal and zero-point expansion.", "In our tests on crystals of molecules, so narrow a gap in r²SCAN+rVV10 was typically 25 to 40% narrower than HSE06's, which may itself be too narrow."]}, "run_times": {"this_property": ["r²SCAN+rVV10 single point with electric field gradients (70 atoms, 72 k-points): 53 s on 16 vCPUs (Intel Xeon).", "r²SCAN+rVV10 single point (70 atoms, 72 k-points): 74 s on 16 vCPUs (Intel Xeon).", "Together these used 34 vCPU-minutes."]}}